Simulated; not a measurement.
{"formula": "TlUV2O8", "space_group": "P-3m1", "property": "effective masses", "method": {"name": "r²SCAN+U without spin–orbit coupling or phonons, as the bare bands' conductivity masses, averaged over each edge's carriers at 300 K", "program": "The DFT code and BoltzTraP2 26.3.1"}, "notes": ["A carrier's mass is the harmonic mean over directions.", "The distance to the next band is the least at one k-point, among the states within 0.1 eV of the edge.", "A density-of-states mass is that of one band with both spins which would hold as many carriers.", "The moments are held in their order, which a real crystal may have lost at 300 K. Another order, even of nearly the same energy, can halve or double a heavy mass.", "Values are capped at 50 mₑ. A heavier mass is only rough, and the interpolation's noise can make it far too light.", "These masses can depend strongly on the U, and with the same U two codes differed by a quarter in one of our tests. Real carriers in such a crystal may hop as small polarons, which are left out.", "In reality an actinide's 5f bands are much changed by spin–orbit coupling and by correlation, which are left out, so the figures for any edge that is made of them are only a rough guide.", "The remaining notes are on the crystal's structure and ground state.", "The ground state's moments on uranium are the spins alone, without the orbital moments that spin–orbit coupling brings. The real moments on uranium, and their order, may be quite different, or they may vanish.", "In our tests on UO₂, CeO₂ and CeF₃, the gap in r²SCAN+U was about 1 to 3 eV too narrow (against the measured gaps in Chen and Kaltsoyannis, J. Phys. Chem. C 126, 11426, 2022; Lukens et al., Chemical Science, 2023; and Itoh et al., Journal of Luminescence, 2009).", "With spin–orbit coupling a gap in r²SCAN+U is usually too narrow, so it needn't be nearer the real one than the gap without.", "r²SCAN+U can choose the wrong magnetic order, or give one to a crystal that really has none."], "caution": "Some of these results are doubtful; see the notes after them.", "structure": {"cell": {"a": 5.814, "c": 7.614}, "sites": [["Tl", "1a", 0, 0, 0], ["U", "1b", 0, 0, 0.5], ["V", "2d", "1/3", "2/3", 0.2546], ["O", "2d", "1/3", "2/3", 0.0432], ["O", "6i", 0.1693, 0.8307, 0.3306]], "relaxed_in": "r²SCAN+U (U = 1 eV on uranium and 1 eV on V)", "starting_structure": "a calculated one from the Alexandria database"}, "values": {"electron_mass_mₑ": 1.8, "electron_masses_by_direction_mₑ": {"in the ab plane": 1.2, "along c": "over 50"}, "electron_density_of_states_mass_mₑ": 3.0, "effective_density_of_conduction_states_at_300_K_per_cm3": 1.3e+20, "conduction_bottom_at": "A", "distance_to_the_next_conduction_band_of_its_spin_eV": 0.0, "distance_to_the_conduction_bottom_of_the_other_spin_eV": 0.27, "hole_mass_mₑ": "over 50", "hole_masses_by_direction_mₑ": {"in the ab plane": "over 50", "along c": "over 50"}, "hole_density_of_states_mass_mₑ": 22, "effective_density_of_valence_states_at_300_K_per_cm3": 2.6e+21, "valence_top_at": "H", "distance_to_the_next_valence_band_of_its_spin_eV": 1.0, "distance_to_the_valence_top_of_the_other_spin_eV": 1.04}, "ground_state": {"method": "r²SCAN+U", "program": "dft", "energy_above_hull_meV_per_atom": 0, "magnetic_order": "ferromagnetic", "kind_of_order_is_decided_in_this_method": false}, "notes_on_the_results": {"notes": ["Electrons, whose edge lies at A: 1.19 mₑ in the ab plane and 160 along c, with a harmonic mean of 1.78. Their density-of-states mass, that of one band with both spins which would hold as many carriers as all their valleys do, is 3.03 mₑ. Two bands of one spin meet at the edge, to within 5 meV. The other spin's edge lies about 0.27 eV higher.", "Holes, whose edge lies at H: 610 mₑ in the ab plane and 72 along c, with a harmonic mean of 180. Their density-of-states mass, that of one band with both spins which would hold as many carriers as all their valleys do, is 22.3 mₑ. At the edge's own wavevector, the next band of its spin lies 1.35 eV lower. Among the states within 0.1 eV of the edge, that vertical distance falls to about 1.00 eV. The other spin's edge lies about 1.04 eV lower.", "The remaining notes are on the crystal's structure and ground state.", "The magnetic order is undecided, since the lowest states are too close to rank with confidence."], "on_the_method": {"known_error": "We have no test on magnets or on bands as narrow as its holes', whose masses depend strongly on the functional and the U, and whose real carriers often hop as small polarons."}}, "run_times": {"this_property": ["r²SCAN+U single point with band energies, 6 runs (12 atoms, 288 k-points, spin-polarised): from 14 s (bands at 135 k-points) to 45 s (bands at 320 k-points) on 16 vCPUs, summing to 3.1 min.", "BoltzTraP2, band interpolation and Boltzmann transport (12 atoms, 6 bands, 308 irreducible k-points): 7 s on 4 vCPUs (AMD EPYC).", "Together these used 50 vCPU-minutes."]}}